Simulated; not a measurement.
{"formula": "RuRh2Pt6", "space_group": "C2/m", "property": "plasma frequency and Fermi velocity", "method": {"name": "r²SCAN", "program": "The DFT code and BoltzTraP2 26.3.1", "known_error": "In our tests on 28 metals, its plasma frequencies missed the measured ones by 13% in the median and were mostly too high, most of all in the magnets Fe and FeSn, at 1.7 and 2.6 times the measured."}, "notes": ["The sums over the Fermi surface are at 300 K, without spin–orbit coupling. The plasma frequency is Drude's, unscreened. All electrons are taken to have one mean free path λ, which isn't calculated. Correlations that make electrons heavier are left out.", "These are the figures of the magnetic order that is given, and can change much with that order.", "The remaining notes are on the crystal's structure and ground state.", "The magnetic orders were compared without spin–orbit coupling, which is strong on Ru, and can change which is lowest.", "r²SCAN can give a metal moments that are too large, or that the real one lacks, and can choose the wrong order."], "caution": "Some of these results are doubtful; see the notes after them.", "values": {"plasma_frequency_eV": 4.6, "rms_fermi_velocity_1e5_m_per_s": 2.9, "resistivity_times_mean_free_path_1e-16_ohm_m2": 7.65, "lowest_plasma_frequency_eV": 4.1, "highest_plasma_frequency_eV": 5.14, "resistivity_times_mean_free_path_along_best_axis_1e-16_ohm_m2": 6.45, "resistivity_times_mean_free_path_along_worst_axis_1e-16_ohm_m2": 9.46}, "structure": {"cell": {"a": 8.72, "b": 3.895, "c": 8.259, "beta": 108.53}, "sites": [["Ru", "2a", 0, 0, 0], ["Rh", "4i", 0.3341, 0, 0.4471], ["Pt", "4i", 0.001, 0, 0.3341], ["Pt", "4i", 0.3336, 0, 0.1103], ["Pt", "4i", 0.3343, 0, 0.7767]], "relaxed_in": "r²SCAN", "starting_structure": "a calculated one from the Alexandria database"}, "ground_state": {"method": "r²SCAN", "program": "dft", "energy_above_hull_meV_per_atom": 24, "magnetic_order": "antiferromagnetic"}, "notes_on_the_results": {"notes": ["The plasma frequency is 5.14 eV at 5° from c, 4.51 along b and 4.10 at 5° from the normal to the bc plane, with a root mean square of 4.60. On their own k-mesh, these sums have 1.42 states per eV and atom at the Fermi level.", "The resistivity times λ is 6.45 × 10⁻¹⁶ Ω m² at 6° from c, 7.60 along b and 9.46 at 6° from the normal to the bc plane, with a harmonic mean of 7.65.", "These figures aren't quite converged: between the two densest k-meshes that were used, the lowest, the middle and the highest plasma frequency differ by 0.17, 0.14 and 0.18 eV, and their root mean square by 4%.", "A check of the slopes at some points suggests that the interpolation makes the plasma frequency about 5% too low.", "The remaining notes are on the crystal's structure and ground state.", "Spin–orbit coupling takes the ground state's largest spin moment from 1.14 to 0.68 μB."]}, "run_times": {"this_property": ["r²SCAN single point with band energies, 78 runs (18 atoms, 360 k-points, spin-polarised): from 75 s (bands at 88 k-points) to 2.6 min (bands at 289 k-points) on 16 vCPUs, summing to 2.4 h.", "BoltzTraP2, band interpolation and Boltzmann transport, 4 runs (18 atoms): from 8 s (38 bands, 88 irreducible k-points) to 23 s (38 bands, 1,570 irreducible k-points) on 4 vCPUs (AMD EPYC), summing to 48 s.", "BoltzTraP2, band interpolation and Boltzmann transport, 2 runs (18 atoms, 38 bands): 62 s (4,288 irreducible k-points) and 7.7 min (12,402 irreducible k-points) on 32 vCPUs.", "Together these used 43 vCPU-hours."]}}